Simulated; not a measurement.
{"material": "amorphous Sr₀.₉Zn₀.₁O₀.₈₆N₀.₁ on monolayer WS₂", "family": "amorphous insulators on monolayer channels", "design": {"channel": "WS2", "host": "Sr", "guest": "Zn", "share": 0.1, "nitrogen": 0.1}, "what": "one periodic stack of partly crystallised Sr₀.₉Zn₀.₁O₀.₈₆N₀.₁ and monolayer WS₂, with two interfaces", "formula": "Sr53W12Zn6H8N6O54S24", "method": "A stack is periodic, with one perfect trigonal prismatic sheet of 12 formula units between the two faces of a film of the insulator. The film was melted and quenched alone by the learned potential PET-MAD, with every mass set to 25 u, and four hydrogens on each face, which extra anions balance (two H₂O in an oxide). Restraints kept it within 21 Å, the anions apart, and each hydrogen on an anion near its face. That potential, with D3's dispersion, laid the sheet on the film and set the stack's height. Then r²SCAN+rVV10 relaxed its atoms for up to about eight steps at Γ, and r²SCAN at one other k-point lined up the sheet and the film's middle by the potentials at their atoms. The insulator's edges are medians over 6 cells of the glass alone, which PET-MAD quenched and r²SCAN relaxed. They are from PBE0 with 1/ε∞ of exact exchange, in one snapshot of PET-MAD's zero-point and 300 K vibrations. The sheet is cut from the 2H crystal, as r²SCAN+rVV10 relaxes that. Its edges are the free sheet's in HSE06, each moved as spin–orbit coupling moves r²SCAN's. The code is our DFT code, but for the crystal, the spin–orbit shifts and the glass's ε∞, which are VASP's.", "check_against_measurements": {"summary": "This method failed its check, against 20 barriers for holes by photoemission on MoS₂ and WS₂ of one or more layers. A change of insulator was 1.31 eV off (root mean square), where 0.5 was allowed and predicting no change gives 1.28. The values were 1.0 eV off, and the worst, one each of TiO₂ and ZnO, 2.5 eV. Three changes of channel on silica were 0.95 eV off, against 0.57. Six conduction edges by internal photoemission were from 0.4 eV too low to 1.4 eV too high. These figures are from before hydrogen was tethered to the anions in the melt. The channel's gap, which the barrier for electrons subtracts, is unchecked, as are the density, the permittivity and the bonds.", "properties": {}}, "caveats": ["The barriers rest on the dipoles of the film's faces, which the potential and the assumed amount of hydrogen set, and the standard errors leave that out. The potential feels no long-range field, and nothing keeps a film unpolarised. So a stack's barriers are for the film's middle, between faces whose own can differ by 2 eV. An insulator that is grown on a sheet may meet it quite differently, and its screening of the sheet's gap isn't included.", "A stack has a gap if r²SCAN gives it over 0.3 eV at its one k-point. The others are averaged in, and the mean is unsound if they are the majority.", "By our own rule, a cell is partly crystallised if its cations' strongest Bragg peak is over half a perfect crystal's. Glassy ones have 0.15 to 0.4 of it, and some lie between.", "The hybrid's gaps of these glasses can miss those of real films by about 2 eV either way. Silica's is 9.9 eV against a measured 8.9 (Afanas'ev and Stesmans, 2000).", "The quick quench leaves defects in some films, such as molecules of water, or silicon with under four anions."], "this_stack": {"electron_barrier_ev": null, "hole_barrier_ev": null, "r2scan_gap_at_one_k_point_ev": 0.007}, "mean_of_all_stacks": {"electron_barrier_ev": null, "hole_barrier_ev": null, "percent_with_a_gap": 6.25}, "partly_crystallised": true, "strongest_bragg_peak_of_the_cations": 0.703, "closest_pair_across_without_hydrogen": {"atoms": "S–Sr", "angstrom": 3.06}, "hydrogens_on_no_anion": 0, "quench_ps": 15.0, "structure_from_learned_potential": {"lattice_angstrom": [[10.97, 0.0, 0.0], [-5.485, 9.5, 0.0], [0.0, 0.0, 27.808]], "sites_fractional": [["W", 0.1804, 0.6947, 0.0548], ["S", 0.8476, 0.3619, 0.9977], ["S", 0.8465, 0.3603, 0.1094], ["W", 0.3455, 0.0271, 0.0546], ["S", 0.0141, 0.6959, 0.999], ["S", 0.0132, 0.6936, 0.1115], ["W", 0.1792, 0.1947, 0.0552], ["S", 0.8464, 0.8625, 0.0014], ["S", 0.8459, 0.8616, 0.1117], ["W", 0.3462, 0.5274, 0.0555], ["S", 0.0136, 0.1937, 0.9984], ["S", 0.0129, 0.1951, 0.1112], ["W", 0.5132, 0.8621, 0.0547], ["S", 0.1813, 0.5284, 0.9985], ["S", 0.1798, 0.5277, 0.1113], ["W", 0.5141, 0.3625, 0.054], ["S", 0.1783, 0.0278, 0.9996], ["S", 0.1809, 0.0293, 0.1115], ["W", 0.6791, 0.6933, 0.0553], ["S", 0.3459, 0.3614, 0.9987], ["S", 0.3476, 0.3609, 0.1111], ["W", 0.8462, 0.0298, 0.0553], ["S", 0.5129, 0.6941, 0.9994], ["S", 0.5129, 0.6953, 0.1111], ["W", 0.68, 0.1935, 0.0536], ["S", 0.3458, 0.861, 0.9983], ["S", 0.3469, 0.8619, 0.1108], ["W", 0.8467, 0.5282, 0.0545], ["S", 0.5115, 0.1935, 0.9978], ["S", 0.5142, 0.1951, 0.1094], ["W", 0.0141, 0.8614, 0.0562], ["S", 0.681, 0.5298, 0.9981], ["S", 0.68, 0.5272, 0.1111], ["W", 0.0141, 0.3607, 0.0545], ["S", 0.68, 0.0264, 0.9979], ["S", 0.6792, 0.029, 0.111], ["O", 0.7885, 0.8415, 0.3262], ["O", 0.7569, 0.8756, 0.6634], ["O", 0.3792, 0.5411, 0.7952], ["Sr", 0.4258, 0.4484, 0.5553], ["Sr", 0.4437, 0.0661, 0.8698], ["Sr", 0.6104, 0.8135, 0.5125], ["Sr", 0.7183, 0.0476, 0.2935], ["O", 0.5712, 0.7447, 0.4303], ["Sr", 0.0933, 0.4487, 0.5578], ["Sr", 0.9022, 0.3614, 0.6752], ["O", 0.5418, 0.0026, 0.5117], ["O", 0.0929, 0.1125, 0.4025], ["Sr", 0.1295, 0.1851, 0.4887], ["Sr", 0.2005, 0.6706, 0.3425], ["O", 0.6851, 0.6355, 0.5343], ["Sr", 0.6909, 0.2969, 0.3793], ["O", 0.9592, 0.4436, 0.7622], ["O", 0.3221, 0.9024, 0.611], ["O", 0.6931, 0.8361, 0.7871], ["Sr", 0.1645, 0.9312, 0.4123], ["Sr", 0.0224, 0.0253, 0.2901], ["O", 0.5639, 0.1115, 0.2269], ["Sr", 0.8215, 0.3801, 0.8332], ["Sr", 0.0197, 0.2877, 0.3862], ["Sr", 0.1587, 0.764, 0.8348], ["Zn", 0.9484, 0.3907, 0.3019], ["O", 0.2781, 0.4838, 0.3611], ["Sr", 0.3537, 0.9727, 0.7022], ["O", 0.2381, 0.3143, 0.8812], ["O", 0.1701, 0.2652, 0.5781], ["Sr", 0.2117, 0.3468, 0.6635], ["Sr", 0.8725, 0.6708, 0.3392], ["O", 0.0243, 0.6391, 0.5409], ["Sr", 0.9334, 0.9049, 0.7988], ["N", 0.6175, 0.4607, 0.2294], ["O", 0.6321, 0.6935, 0.8933], ["Sr", 0.3733, 0.0277, 0.3057], ["Zn", 0.1527, 0.0751, 0.7279], ["Sr", 0.7967, 0.1854, 0.4877], ["Sr", 0.5614, 0.3539, 0.6678], ["Sr", 0.9144, 0.0846, 0.599], ["Sr", 0.9496, 0.8231, 0.5178], ["O", 0.2445, 0.7464, 0.4329], ["O", 0.3877, 0.3731, 0.4686], ["Sr", 0.1244, 0.3791, 0.8019], ["Sr", 0.9833, 0.5596, 0.4502], ["Sr", 0.7269, 0.6795, 0.617], ["O", 0.2708, 0.9438, 0.2214], ["O", 0.1234, 0.857, 0.3282], ["Zn", 0.5587, 0.4145, 0.2926], ["O", 0.5094, 0.2669, 0.5782], ["O", 0.1556, 0.184, 0.2173], ["Sr", 0.502, 0.9351, 0.4121], ["O", 0.5679, 0.2982, 0.8239], ["Sr", 0.2446, 0.084, 0.5973], ["Sr", 0.2817, 0.8234, 0.5206], ["O", 0.1387, 0.5329, 0.6421], ["Sr", 0.3749, 0.5912, 0.8937], ["O", 0.4624, 0.8717, 0.3284], ["N", 0.3125, 0.1892, 0.6886], ["O", 0.828, 0.2551, 0.5798], ["O", 0.6069, 0.4809, 0.3575], ["O", 0.3606, 0.6402, 0.5393], ["Sr", 0.6393, 0.689, 0.2147], ["Sr", 0.5703, 0.6777, 0.7157], ["Sr", 0.0661, 0.715, 0.6265], ["O", 0.8663, 0.9987, 0.5085], ["Sr", 0.3885, 0.2151, 0.2089], ["O", 0.3587, 0.249, 0.2942], ["Sr", 0.3976, 0.3121, 0.7721], ["O", 0.8852, 0.6607, 0.83], ["O", 0.8136, 0.9473, 0.229], ["Zn", 0.5746, 0.1582, 0.776], ["Sr", 0.3142, 0.5588, 0.4482], ["Sr", 0.3775, 0.7074, 0.6289], ["O", 0.3778, 0.9835, 0.7884], ["Sr", 0.8791, 0.6038, 0.737], ["Sr", 0.6245, 0.5699, 0.8231], ["O", 0.4041, 0.8166, 0.8721], ["N", 0.0446, 0.8642, 0.7209], ["O", 0.6887, 0.115, 0.82], ["Sr", 0.228, 0.3974, 0.2712], ["Sr", 0.8321, 0.928, 0.4086], ["O", 0.7581, 0.1102, 0.4008], ["O", 0.9853, 0.8901, 0.6056], ["O", 0.6303, 0.508, 0.7386], ["Sr", 0.6495, 0.5561, 0.4462], ["O", 0.6222, 0.178, 0.7068], ["N", 0.1312, 0.1587, 0.7865], ["O", 0.9591, 0.486, 0.3657], ["Sr", 0.7675, 0.4438, 0.555], ["Sr", 0.277, 0.7149, 0.2187], ["Sr", 0.4532, 0.8025, 0.7883], ["Sr", 0.7463, 0.0368, 0.7258], ["O", 0.2069, 0.0062, 0.5061], ["Sr", 0.3462, 0.2944, 0.3794], ["Sr", 0.5264, 0.6819, 0.336], ["O", 0.906, 0.7415, 0.429], ["O", 0.9642, 0.1836, 0.6795], ["O", 0.4253, 0.1139, 0.3967], ["Sr", 0.4655, 0.1913, 0.4851], ["O", 0.0811, 0.5121, 0.8694], ["O", 0.4256, 0.6376, 0.25], ["O", 0.061, 0.3739, 0.4725], ["N", 0.1725, 0.9647, 0.8786], ["O", 0.9858, 0.2274, 0.3026], ["O", 0.9141, 0.9913, 0.8857], ["Zn", 0.9405, 0.8994, 0.6751], ["O", 0.4743, 0.5406, 0.6402], ["O", 0.8208, 0.534, 0.6464], ["Sr", 0.5731, 0.0912, 0.5944], ["Zn", 0.1735, 0.1238, 0.8495], ["O", 0.7468, 0.2854, 0.2964], ["Sr", 0.6761, 0.9301, 0.8726], ["Sr", 0.7619, 0.3588, 0.2183], ["O", 0.09, 0.5341, 0.2611], ["Sr", 0.8726, 0.7553, 0.9078], ["O", 0.4703, 0.8325, 0.7035], ["N", 0.7249, 0.3741, 0.4686], ["H", 0.5191, 0.0443, 0.2015], ["H", 0.1733, 0.9114, 0.2147], ["H", 0.0915, 0.1691, 0.1916], ["H", 0.8448, 0.0007, 0.1997], ["H", 0.9787, 0.0669, 0.906], ["H", 0.0756, 0.4964, 0.9036], ["H", 0.1632, 0.9754, 0.9146], ["H", 0.2347, 0.2936, 0.915]]}, "structure_after_r2scan": {"lattice_angstrom": [[10.97, 0.0, 0.0], [-5.485, 9.5, 0.0], [0.0, 0.0, 27.808]], "sites_fractional": [["W", 0.2248, 0.7578, 0.055], ["S", 0.8874, 0.4248, 0.9987], ["S", 0.8878, 0.4241, 0.1107], ["W", 0.3864, 0.0855, 0.0548], ["S", 0.0531, 0.7552, 0.9995], ["S", 0.0533, 0.7561, 0.1109], ["W", 0.2183, 0.2609, 0.0552], ["S", 0.8816, 0.9227, 0.0007], ["S", 0.8832, 0.9227, 0.1105], ["W", 0.385, 0.59, 0.0557], ["S", 0.0542, 0.2587, 0.9973], ["S", 0.0539, 0.2589, 0.1127], ["W", 0.5487, 0.9229, 0.0552], ["S", 0.2203, 0.5898, 0.9981], ["S", 0.2198, 0.5907, 0.1125], ["W", 0.5548, 0.4306, 0.0551], ["S", 0.2202, 0.0922, 0.9997], ["S", 0.2193, 0.0907, 0.11], ["W", 0.7127, 0.7472, 0.0554], ["S", 0.3851, 0.4245, 0.9984], ["S", 0.3857, 0.4238, 0.1126], ["W", 0.8904, 0.0975, 0.0551], ["S", 0.5511, 0.7573, 0.999], ["S", 0.5509, 0.7577, 0.1123], ["W", 0.7192, 0.2568, 0.0545], ["S", 0.3863, 0.9229, 0.9973], ["S", 0.3859, 0.9224, 0.1126], ["W", 0.8822, 0.589, 0.0553], ["S", 0.551, 0.2579, 0.9989], ["S", 0.5525, 0.2586, 0.1105], ["W", 0.0519, 0.9233, 0.0551], ["S", 0.719, 0.5885, 0.9976], ["S", 0.7195, 0.588, 0.1134], ["W", 0.0563, 0.4224, 0.055], ["S", 0.7184, 0.0895, 0.9986], ["S", 0.7196, 0.091, 0.1111], ["O", 0.7776, 0.8212, 0.3244], ["O", 0.7396, 0.8548, 0.6618], ["O", 0.368, 0.5185, 0.8011], ["Sr", 0.4158, 0.4289, 0.555], ["Sr", 0.4349, 0.0506, 0.8695], ["Sr", 0.5985, 0.7942, 0.5117], ["Sr", 0.7105, 0.0274, 0.2938], ["O", 0.56, 0.7258, 0.4294], ["Sr", 0.0811, 0.4294, 0.5569], ["Sr", 0.8919, 0.3418, 0.6758], ["O", 0.5297, 0.9835, 0.5097], ["O", 0.0826, 0.0949, 0.4021], ["Sr", 0.1184, 0.1669, 0.4878], ["Sr", 0.1845, 0.6481, 0.3456], ["O", 0.6737, 0.6158, 0.5334], ["Sr", 0.6813, 0.2789, 0.3765], ["O", 0.9509, 0.4314, 0.7629], ["O", 0.3112, 0.8827, 0.611], ["O", 0.6744, 0.8167, 0.7871], ["Sr", 0.1526, 0.9131, 0.4125], ["Sr", 0.0133, 0.0071, 0.2884], ["O", 0.5414, 0.076, 0.227], ["Sr", 0.8095, 0.3667, 0.8336], ["Sr", 0.0085, 0.2698, 0.3845], ["Sr", 0.1466, 0.7472, 0.8408], ["Zn", 0.94, 0.3772, 0.2989], ["O", 0.2668, 0.4639, 0.3623], ["Sr", 0.3457, 0.9552, 0.7022], ["O", 0.211, 0.2944, 0.885], ["O", 0.1577, 0.2461, 0.5775], ["Sr", 0.1982, 0.326, 0.6619], ["Sr", 0.8639, 0.6523, 0.3391], ["O", 0.0112, 0.6197, 0.5407], ["Sr", 0.9193, 0.8934, 0.7974], ["N", 0.6099, 0.4322, 0.2255], ["O", 0.6281, 0.6847, 0.8952], ["Sr", 0.3573, 0.0099, 0.3061], ["Zn", 0.1465, 0.0624, 0.7296], ["Sr", 0.7847, 0.1635, 0.4859], ["Sr", 0.5529, 0.3365, 0.6682], ["Sr", 0.9015, 0.0663, 0.5964], ["Sr", 0.9375, 0.8038, 0.5169], ["O", 0.2325, 0.7269, 0.4336], ["O", 0.3774, 0.3537, 0.4681], ["Sr", 0.1094, 0.3583, 0.8052], ["Sr", 0.9723, 0.5407, 0.4502], ["Sr", 0.7183, 0.6623, 0.6163], ["O", 0.2525, 0.9277, 0.221], ["O", 0.1123, 0.84, 0.329], ["Zn", 0.5515, 0.3952, 0.2899], ["O", 0.499, 0.2485, 0.5776], ["O", 0.1438, 0.1707, 0.2158], ["Sr", 0.4884, 0.9129, 0.4098], ["O", 0.5543, 0.2828, 0.8249], ["Sr", 0.2326, 0.0641, 0.596], ["Sr", 0.2705, 0.8034, 0.5202], ["O", 0.1261, 0.5121, 0.6412], ["Sr", 0.3675, 0.5741, 0.8947], ["O", 0.4367, 0.8403, 0.3229], ["N", 0.3017, 0.1688, 0.6881], ["O", 0.8163, 0.2363, 0.5787], ["O", 0.5972, 0.4626, 0.3551], ["O", 0.3486, 0.6201, 0.5392], ["Sr", 0.6441, 0.6728, 0.2168], ["Sr", 0.5617, 0.6599, 0.7148], ["Sr", 0.055, 0.6973, 0.6257], ["O", 0.8544, 0.9797, 0.5065], ["Sr", 0.372, 0.1936, 0.2085], ["O", 0.349, 0.2323, 0.2928], ["Sr", 0.3906, 0.3016, 0.7734], ["O", 0.8801, 0.6589, 0.831], ["O", 0.8054, 0.9328, 0.2281], ["Zn", 0.5643, 0.1419, 0.7762], ["Sr", 0.3024, 0.538, 0.4487], ["Sr", 0.3664, 0.6872, 0.6284], ["O", 0.3684, 0.9646, 0.789], ["Sr", 0.8734, 0.5931, 0.7375], ["Sr", 0.6198, 0.5607, 0.825], ["O", 0.393, 0.7984, 0.8728], ["N", 0.0348, 0.8562, 0.7198], ["O", 0.6819, 0.1072, 0.8211], ["Sr", 0.2183, 0.3797, 0.2712], ["Sr", 0.8225, 0.9093, 0.4072], ["O", 0.743, 0.0882, 0.3977], ["O", 0.9735, 0.8743, 0.6048], ["O", 0.623, 0.4927, 0.7399], ["Sr", 0.6372, 0.5381, 0.4453], ["O", 0.6101, 0.1591, 0.7064], ["N", 0.1257, 0.1419, 0.7885], ["O", 0.9429, 0.4647, 0.3656], ["Sr", 0.7567, 0.424, 0.5555], ["Sr", 0.3065, 0.7257, 0.2339], ["Sr", 0.4284, 0.7714, 0.788], ["Sr", 0.7231, 0.0115, 0.7237], ["O", 0.1965, 0.9878, 0.5057], ["Sr", 0.3356, 0.2766, 0.3787], ["Sr", 0.5162, 0.658, 0.3366], ["O", 0.8942, 0.722, 0.4285], ["O", 0.9509, 0.1575, 0.679], ["O", 0.415, 0.094, 0.3952], ["Sr", 0.4522, 0.1699, 0.484], ["O", 0.066, 0.4954, 0.8709], ["O", 0.4325, 0.6116, 0.2518], ["O", 0.0476, 0.354, 0.4717], ["N", 0.1639, 0.9511, 0.884], ["O", 0.975, 0.2083, 0.3015], ["O", 0.9052, 0.9911, 0.8816], ["Zn", 0.931, 0.8962, 0.6739], ["O", 0.4637, 0.5194, 0.6406], ["O", 0.8113, 0.5154, 0.6473], ["Sr", 0.561, 0.0719, 0.5927], ["Zn", 0.1634, 0.1071, 0.8527], ["O", 0.7379, 0.2668, 0.2931], ["Sr", 0.6618, 0.9153, 0.8702], ["Sr", 0.7397, 0.3156, 0.2131], ["O", 0.1007, 0.526, 0.2653], ["Sr", 0.8748, 0.765, 0.9092], ["O", 0.4584, 0.8119, 0.7042], ["N", 0.7128, 0.3537, 0.4678], ["H", 0.4908, 0.015, 0.2005], ["H", 0.1532, 0.8803, 0.2141], ["H", 0.0719, 0.1566, 0.1931], ["H", 0.8376, 0.9892, 0.1994], ["H", 0.9662, 0.0761, 0.8989], ["H", 0.0593, 0.4761, 0.905], ["H", 0.1677, 0.9725, 0.92], ["H", 0.1929, 0.2731, 0.9188]]}, "definitions": "The barrier for holes is the channel's valence edge less the insulator's, and that for electrons is the insulator's conduction edge less the channel's. By our own rule, the glass's valence edge passes over one filled level for every 20 anions, which in oxides usually puts it 0.2 to 0.7 eV under the highest, and with nitrogen can put it further. Its conduction edge passes over up to as many empty levels that are spread over fewer than ten atoms.", "notes_on_the_results": {"why_null": "Most of this design's stacks have no gap, so charge can cross their interfaces and pin the line-up. The mean barriers are left null, as are those of each stack with no gap."}, "run_times": ["r²SCAN and HSE06 on the channel in our DFT code, 2 runs (3 to 12 atoms): 22 to 28 s each on 16 vCPUs (AMD EPYC, Intel Xeon).", "melt, quench and vibrations of the glass with PET-MAD, 6 runs (104 atoms): 2,010 to 2,328 s each on 4 vCPUs (AMD EPYC).", "r²SCAN relaxation of the glass in our DFT code, 6 runs (104 atoms): 210 to 1,118 s each on 16 vCPUs (AMD EPYC, Intel Xeon).", "levels of the glass in our DFT code, once with HSE06 and twice with dielectric-dependent PBE0, 6 runs (104 atoms): 412 to 640 s each on 16 vCPUs (AMD EPYC, Intel Xeon).", "melt and quench of the film with PET-MAD, 16 runs (127 atoms): 1,657 to 3,925 s each on 4 vCPUs (AMD EPYC).", "relaxation of the sheet on the film with PET-MAD and D3, 16 runs (163 atoms): 245 to 634 s each on 4 vCPUs (AMD EPYC).", "r²SCAN+rVV10 relaxation of the stack in our DFT code, 16 runs (163 atoms): 104 to 286 s each on 16 vCPUs (AMD EPYC, Intel Xeon)."]}